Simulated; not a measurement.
{"formula": "K2Pb5Cl12", "space_group": "C2/m", "property": "Bader charges", "method": {"name": "r²SCAN+rVV10, with Bader's analysis of the density", "program": "our DFT code", "known_error": "In our tests on over 100 crystals, our DFT code's and VASP's mean charges of an element differed by 0.01 e in the median, and by about 0.3 e at most, in perchlorates, where our DFT code's match a calculation with all the electrons."}, "notes": ["Sites are numbered by element in the order of the structure's list, and are given only where an element's atoms differ by 0.05 e or more.", "A Bader charge is not an oxidation state: in a salt it's usually smaller, and in an alloy it also counts how the atoms share the space.", "Our own script averages the atoms' charges, and gives any maximum of the density on a bond between two like atoms of a non-metal or metalloid to those atoms.", "The values leave out spin–orbit coupling.", "The remaining notes are on the crystal's structure and ground state.", "Without spin–orbit coupling, the gap in r²SCAN+rVV10 of a halide of Tl or Pb is typically about 10% too narrow.", "With spin–orbit coupling a gap in r²SCAN+rVV10 is usually too narrow, so it needn't be nearer the real one than the gap without."], "values": {"mean_charges_e": {"K": 0.85, "Pb": 1.34, "Cl": -0.7}, "charges_of_unlike_sites_e": {"Cl1": -0.73, "Cl2": -0.74, "Cl3": -0.7, "Cl4": -0.67}, "mean_basin_volumes_Å3": {"K": 20.2, "Pb": 26.3, "Cl": 31.6}}, "structure": {"cell": {"a": 15.645, "b": 8.964, "c": 8.949, "beta": 114.76}, "sites": [["K", "4g", 0, 0.2323, 0], ["Pb", "2c", 0, 0, 0.5], ["Pb", "4i", 0.2867, 0, 0.0876], ["Pb", "4i", 0.2985, 0, 0.6008], ["Cl", "4i", 0.0924, 0, 0.8592], ["Cl", "4i", 0.4879, 0, 0.2114], ["Cl", "8j", 0.1311, 0.1966, 0.4468], ["Cl", "8j", 0.2076, 0.3082, 0.1439]], "relaxed_in": "r²SCAN+rVV10", "starting_structure": "a calculated one from the Alexandria database"}, "ground_state": {"method": "r²SCAN+rVV10", "program": "our DFT code", "energy_above_hull_meV_per_atom": 92, "magnetic_order": "none"}, "notes_on_the_results": {"notes": ["The basins leave out 3% of the cell, where the density is under 0.001 electrons per bohr³."]}, "run_times": {"this_property": ["Our DFT code, r²SCAN+rVV10 single point with Bader charges (19 atoms, 75 k-points): 27 s on 16 vCPUs (Intel Xeon)."]}}